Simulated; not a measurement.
{"formula": "Ba2PtSnO6", "space_group": "R-3m", "property": "effective masses", "method": {"name": "r²SCAN without spin–orbit coupling or phonons, as the bare bands' conductivity masses, averaged over each edge's carriers at 300 K", "program": "The DFT code and BoltzTraP2 26.3.1"}, "notes": ["A carrier's mass is the harmonic mean over directions.", "The distance to the next band is the least at one k-point, among the states within 0.1 eV of the edge.", "Spin–orbit coupling on its heavy atoms can change the masses markedly.", "Coordinates of k are in the reciprocal axes of the conventional cell.", "The remaining notes are on the crystal's structure and ground state.", "In our tests on compounds of Rh, Ir, Pd, Pt or Au with oxygen or a halogen, the gap in r²SCAN was typically 30 to 50% narrower than HSE06's, which may itself be too wide."], "caution": "Some of these results are doubtful; see the notes after them.", "values": {"electron_mass_mₑ": 0.87, "electron_masses_by_direction_mₑ": {"in the ab plane": 0.61, "along c": 7.0}, "electron_density_of_states_mass_mₑ": 2.3, "effective_density_of_conduction_states_at_300_K_per_cm3": 8.8e+19, "conduction_bottom_at": "zone-boundary point k = (0.5, 0, 0.5)", "distance_to_the_next_conduction_band_eV": 1.23, "hole_mass_mₑ": 4.0, "hole_masses_by_direction_mₑ": {"in the ab plane": 4.0, "along c": 4.0}, "hole_density_of_states_mass_mₑ": 8.9, "effective_density_of_valence_states_at_300_K_per_cm3": 6.6e+20, "valence_top_at": "zone-boundary point k = (0, 0.5, 1)", "distance_to_the_next_valence_band_eV": 0.0}, "structure": {"cell": {"a": 5.838, "c": 29.654}, "sites": [["Ba", "6c", 0, 0, 0.1282], ["Ba", "6c", 0, 0, 0.2862], ["Pt", "3a", 0, 0, 0], ["Pt", "3b", 0, 0, 0.5], ["Sn", "6c", 0, 0, 0.4071], ["O", "18h", 0.1526, 0.8474, 0.4555], ["O", "18h", 0.1606, 0.8394, 0.0402]], "relaxed_in": "r²SCAN", "starting_structure": "a calculated one from the Alexandria database"}, "ground_state": {"method": "r²SCAN", "program": "dft", "energy_above_hull_meV_per_atom": 64, "magnetic_order": "none"}, "notes_on_the_results": {"notes": ["The gap of these bands, 1.58 eV, is well under HSE06's with spin–orbit coupling, 2.71, so their edges may be other states than the real ones, or have other shapes."], "on_the_method": {"known_error": "We have no test on bands as narrow as its holes', whose masses depend strongly on the functional, and whose real carriers often hop as small polarons."}}, "run_times": {"this_property": ["r²SCAN single point with band energies (20 atoms, 32 k-points, bands at 28 k-points): 20 s on 4 vCPUs (AMD EPYC).", "r²SCAN single point with band energies, 4 runs (20 atoms, 32 k-points): from 15 s (bands at 238 k-points) to 29 s (bands at 320 k-points) on 16 vCPUs (AMD EPYC), summing to 90 s.", "BoltzTraP2, band interpolation and Boltzmann transport (20 atoms, 6 bands, 393 irreducible k-points): 7 s on 4 vCPUs (AMD EPYC).", "Together these used 26 vCPU-minutes."]}}